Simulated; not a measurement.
{"formula": "CaRu2B2", "space_group": "C2/c", "property": "plasma frequency and Fermi velocity", "method": {"name": "r²SCAN", "program": "The DFT code and BoltzTraP2 26.3.1", "known_error": "In our tests on 28 metals, its plasma frequencies missed the measured ones by 13% in the median and were mostly too high, most of all in the magnets Fe and FeSn, at 1.7 and 2.6 times the measured."}, "notes": ["BoltzTraP2 interpolated the bands from 1098 irreducible k-points. The sums over the Fermi surface are at 300 K, without spin–orbit coupling. The plasma frequency is Drude's, unscreened. All electrons are taken to have one mean free path λ, which isn't calculated. Correlations that make electrons heavier are left out."], "caution": "The crystal's structure or ground state is in some doubt; see the notes after the results.", "structure": {"cell": {"a": 5.873, "b": 9.815, "c": 5.697, "beta": 120.96}, "sites": [["Ca", "4e", 0, 0.1044, 0.25], ["Ru", "8f", 0.1087, 0.3598, 0.028], ["B", "4e", 0, 0.4851, 0.25], ["B", "4e", 0, 0.8172, 0.25]], "relaxed_in": "r²SCAN", "starting_structure": "a calculated one from the Alexandria database"}, "values": {"plasma_frequency_eV": 2.24, "rms_fermi_velocity_1e5_m_per_s": 2.56, "resistivity_times_mean_free_path_1e-16_ohm_m2": 28.5, "lowest_plasma_frequency_eV": 1.97, "highest_plasma_frequency_eV": 2.62, "resistivity_times_mean_free_path_along_best_axis_1e-16_ohm_m2": 21.3, "resistivity_times_mean_free_path_along_worst_axis_1e-16_ohm_m2": 35.8}, "ground_state": {"method": "r²SCAN", "program": "dft", "energy_above_hull_meV_per_atom": 10, "magnetic_order": "none"}, "notes_on_the_results": {"notes": ["The plasma frequency is 2.62 eV at 7° from the normal to the ab plane, 2.07 at 7° from a and 1.97 along b, with a root mean square of 2.24. On their own k-mesh, these sums have 0.41 states per eV and atom at the Fermi level.", "The resistivity times λ is 21.3 × 10⁻¹⁶ Ω m² at 9° from the normal to the ab plane, 33.0 at 9° from a and 35.8 along b, with a harmonic mean of 28.5.", "The remaining notes are on the crystal's structure and ground state.", "The crystal lies 10 meV per atom above another structure of this formula, one from Alexandria in space group I4/mmm."]}, "run_times": {"this_property": ["r²SCAN single point with band energies, 5 runs (10 atoms, 7×7×7 k-mesh): from 11 s (bands at 150 k-points) to 22 s (bands at 1,098 k-points) on 16 vCPUs (AMD EPYC), summing to 76 s.", "BoltzTraP2, band interpolation and Boltzmann transport, 3 runs (10 atoms, 4 bands): from 4 s (150 irreducible k-points) to 9 s (1,098 irreducible k-points) on 4 vCPUs (AMD EPYC), summing to 17 s.", "Together these used 21 vCPU-minutes."]}}